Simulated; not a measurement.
{"defect": "Al in place of Si", "place": "1.7 Å into the amorphous Si₃N₄ from interface 1, the metal face, (0001), of Al₀.₂₅Ga₀.₇₅N under Si₃N₄", "stack": "Si₃N₄ on the polar faces of Al₀.₂₅Ga₀.₇₅N", "series": ["Al on the Si site of amorphous Si₃N₄ in a stack of Si₃N₄ on the polar faces of Al₀.₂₅Ga₀.₇₅N, by its depth at interface 1, the metal face, (0001), of Al₀.₂₅Ga₀.₇₅N under Si₃N₄"], "model": "The clean cell has 292 atoms and is 11.5 × 11.5 Å in the plane. It repeats 12 Å of Al₀.₂₅Ga₀.₇₅N and 11 Å of amorphous Si₃N₄, with no vacuum. In the plane the Al₀.₂₅Ga₀.₇₅N has r²SCAN's lattice constant of GaN (a = 3.184 Å). About a quarter of each plane's cations are Al, at random, but its band edges are an ordered alloy's. The film is one small network of about 3.0 g/cm³, which stands in for the glass. 10% of its atoms are H, which its band edges and permittivity leave out. Interface 1 has ten Ga–N and three Al–N bonds to the film. Interface 2 has seven N–Si bonds to the film, with three threefold N atoms left unbonded to it. Both faces' bonding was chosen by counting electrons, to fill every bond and to offset the crystal's polarisation. In r²SCAN the highest filled level, which lies mostly on N in the film, is 0.5 eV over the channel's valence edge. The cell has one twofold N atom, five fourfold N atoms and one fivefold Si atom. The cell has the bonds of a model of Si₃N₄ on the polar faces of GaN. That is one of 48 networks that were annealed by switching bonds under a model of springs, with 21 H atoms on chosen sorts of site. The learned potential PET-MAD relaxed the lowest, and r²SCAN chose among eight for a low energy, a clean gap, a small field in the channel and a usual density. The cell was aged until 47 anneals and pushes with PET-MAD proposed nothing that r²SCAN put 0.01 eV lower. r²SCAN then relaxed its atoms and its period. A real interface has many local structures, and this is only one.", "method": "Plane-wave PAW DFT in our DFT code, with waves that fade out about a cutoff of 510 eV and end at 561, the one k-point (¼, ¼, ¼) and 0.01 eV of Gaussian smearing. The meta-GGA r²SCAN and the screened hybrid HSE06 each relaxed all the atoms, at a fixed lattice. The learned potential PET-MAD, which knows no charge, relaxed 96 starts near this site and proposed 17 forms. Rough neutral single points, and then the relaxed states' orbitals, suggested which charges could be stable with the Fermi level between about 0.0 and 5.1 eV on HSE06's scale below. No charge past ±4 was tried, nor past ±2 in a cell that differs from the clean one only by an O atom or an added H. r²SCAN relaxed the likeliest forms, and some that were built by rule, with the charge +1, 0 or −1. In each charge that it held, it also relaxed any new form among the lowest two that another learned potential found from those forms and 32 or more distortions. That search had two rounds, whose starts and forms are counted together, repeats included. The second had more and other distortions, and handed up to twice as many forms to r²SCAN. HSE06 relaxed the lowest of them and further starts, with the charge +1, 0 or −1. Each charge's lowest state was then solved again, in every functional, with a free spin and a search for lower electronic states. A charge counts only if it stays at the defect. Its periodic images are removed by this study's own solution of Komsa and Pasquarello's model, with a Gaussian charge and a fitted dipole between layers of calculated permittivity, lined up at the far atoms. As a check, HSE06 relaxed each state again in a cell of twice the area, without that search. A layer's band edges are calculated apart, in the same functional on a k-mesh, and lined up by the potential at its inner atoms. They are the bulk material's, and lack a thin layer's confinement, though a monolayer's are those of the lone sheet. A crystal's have r²SCAN's shift from spin–orbit coupling, which nothing else has, and a glass's lie in the tails of its bands. No energy has vibrations or temperature.", "known_errors": "Against 10 measured levels of dangling bonds at Si and SiC under SiO₂, HSE06 was 0.58 eV off on average (28% of the gap). That failed our check, as it did no better between like cases than predicting no change. On Si its +1/0 levels were on average 0.31 eV too low (28%), and its 0/−1 levels 0.13 eV too high (12%). On SiC those of a C adatom over a second-layer C, which may not be the measured centre, were 2.01 eV too high (62%). On the hollow site, which was tried afterwards, its +1/0 level was 0.43 eV too low (13%), and its 0/−1 level 0.92 eV too high (28%). Against 46 measured levels of main-group defects in bulk crystals, placed in the middle of such stacks' channels, HSE06 gave a value for 43, and was 0.13 eV off on average (7% of the gap). That missed our marks, but beat predicting no change between like cases. Against 24 measured levels of transition metals placed likewise, HSE06 was 0.18 eV off on average (13% of the gap). That passed our check. Against 9 measured levels in insulators, which are less surely assigned, HSE06 gave a value for 7, and was 0.54 eV off on average (8% of the insulator's calculated gap), mostly too low. That missed our marks, but beat predicting no change between like cases. Against 36 measured valence offsets at insulators, HSE06 was 0.73 eV off on average (36% of their size), mostly too low. That missed our marks, but beat predicting no change between like cases. HSE06's isotropic hyperfine couplings were a median of 22% from 9 measured ones. That missed our marks, but beat predicting no change between like cases. This stack's HSE06 barrier for holes from Al₀.₂₅Ga₀.₇₅N into amorphous Si₃N₄, at its (0001) face, is 0.83 eV (19% of the latter layer's calculated gap) under one laboratory's measurement. This stack's HSE06 barrier for electrons from Al₀.₂₅Ga₀.₇₅N into amorphous Si₃N₄, at its (0001) face, is 0.70 eV (94%) over one laboratory's measurement. At the nitride's K centre (a dangling bond on Si with three N behind it), HSE06 had the neutral's spin on that Si, as measured, at 6 of 6 sites, and the measured negative U at 2 of 6 sites (with no value at 1). The mean of its two levels was 1.22 eV too low (27% of the gap). This is no independent check. A 4×4 k-mesh moved r²SCAN's formation energies of seven defects by up to 0.03 eV (about 1%) in a stack on Si that is 12 Å wide, and a Si vacancy's by 0.18 eV (about 5%) in one of 11 Å. The search for forms had one round unless the method says two, and it can miss a lower one, above all in a glass. After one round, a harder search put some charge over 0.1 eV lower in r²SCAN in 18 of 70 random defects, by 0.55 eV on average (19% of those formation energies) and up to 1.3. After two, a third round did so in 8 of 50 others, by 0.47 eV on average (23% of those formation energies) and up to 1.0. A state with fewer than two unpaired electrons had our DFT code's light search for lower electronic states, and its standard one lowered none of 180 such states. In 139 defects, VASP's r²SCAN levels on the same structures differed by 0.02 eV on average (0.8% of the first layer's HSE06 gap).", "notes": ["In HSE06's charge +1 the stack's own anions have bonded to each other (N243–N253), which takes two holes. A level that makes such a bond may be the stack's own, and the search reaches it beside only some defects.", "A level within about 1 eV of an edge of amorphous Si₃N₄ may be that of a carrier which the glass traps by itself, beside the defect.", "In HSE06 the valence band of amorphous Si₃N₄ reaches into the gap of Al₀.₂₅Ga₀.₇₅N, to 0.66 eV, so a level or a Fermi level under that lies in that band."], "conventions": "Edges, levels and orbitals count from each functional's own valence edge of Al₀.₂₅Ga₀.₇₅N, where that layer comes nearest to the defect. A formation energy has the Fermi level there, and exchanges atoms with fcc Al and Si. A solid element has its r²SCAN structure, a dense k-mesh, and no spin unless it's Cr, Mn, Fe, Co or Ni. A hybrid's energy for a metal is a doubtful zero, as the program often warned there of an unstable state, and its search lowered Co and Ni by 0.1 to 0.3 eV an atom. Atoms keep their numbers in the clean stack. The near atoms' places count from the defect's centre, with z across the layers. Each is at its periodic image nearest that, so a bond may cross the cell's edge. An IAO charge is an atom's charge in our DFT code's intrinsic atomic orbitals. A distortion includes any shift of whole layers against each other, which so small a cell can exaggerate.", "the_site_in_the_clean_stack_in_HSE06": {"atoms": [{"atom": "Si198", "bonds_angstrom": ["N 1.723", "N 1.748", "N 1.750", "N 1.766"], "bond_angles_degrees": [101.1, 102.3, 103.1, 107.4, 121.8, 122.6], "iao_charge": 1.47}]}, "band_edges_eV": {"HSE06": {"Al₀.₂₅Ga₀.₇₅N": {"valence": 0.0, "conduction": 3.72}, "amorphous Si₃N₄": {"valence": 0.66, "conduction": 5.11}}, "HISS": {"Al₀.₂₅Ga₀.₇₅N": {"valence": 0.0, "conduction": 4.6}, "amorphous Si₃N₄": {"valence": 0.6, "conduction": 5.87}}, "TASK": {"Al₀.₂₅Ga₀.₇₅N": {"valence": 0.0, "conduction": 3.68}, "amorphous Si₃N₄": {"valence": 0.75, "conduction": 5.26}}, "r²SCAN": {"Al₀.₂₅Ga₀.₇₅N": {"valence": 0.0, "conduction": 2.9}, "amorphous Si₃N₄": {"valence": 0.73, "conduction": 4.28}}, "G₀W₀ from HSE06, in the bulk crystal, on HSE06's scale, with no like correction to the defect's levels": {"known_error": "G₀W₀'s edges aren't shown to be better than the hybrids'. It has no vertex terms or vibrations, its gap of Si is 1.41 eV, or 26% over the 1.12 measured at room temperature, and a start from r²SCAN made seven crystals' gaps 6 to 15% narrower.", "Al₀.₂₅Ga₀.₇₅N": {"valence": -0.83, "conduction": 3.66}}}, "lowest held charges as the Fermi level rises through the gap of Al₀.₂₅Ga₀.₇₅N": {"HSE06": ["+1", "0", "−1"], "HISS": ["+1", "0", "−1"], "TASK": ["0", "−1"], "r²SCAN": ["0", "−1"]}, "charge_transition_levels": [{"charges": "+1/0", "eV": {"HSE06": 0.57, "HISS": 0.87, "TASK": -0.36, "r²SCAN": -0.19}, "against Al₀.₂₅Ga₀.₇₅N": {"in the gap": ["HSE06", "HISS"], "under the valence edge": ["TASK", "r²SCAN"]}, "in_HSE06": {"both_charges_can_be_the_lowest": true, "mass_weighted_distortion_angstrom_root_u": 6.2, "note": "The two charges differ in their bonds, so the distortion and any relaxation energy include that rebonding, which may have a barrier.", "from the edges of Al₀.₂₅Ga₀.₇₅N, eV": {"over_valence": 0.57, "under_conduction": 3.15}, "from the edges of amorphous Si₃N₄, eV": {"over_valence": -0.1, "under_conduction": 4.54}, "eV in a cell of twice the area": 0.47}}, {"charges": "0/−1", "eV": {"HSE06": 1.15, "HISS": 1.62, "TASK": 0.44, "r²SCAN": 0.61}, "against Al₀.₂₅Ga₀.₇₅N": {"in the gap": ["HSE06", "HISS", "TASK", "r²SCAN"]}, "in_HSE06": {"both_charges_can_be_the_lowest": true, "mass_weighted_distortion_angstrom_root_u": 5.5, "note": "The two charges differ in their bonds, so the distortion and any relaxation energy include that rebonding, which may have a barrier.", "from the edges of Al₀.₂₅Ga₀.₇₅N, eV": {"over_valence": 1.15, "under_conduction": 2.57}, "from the edges of amorphous Si₃N₄, eV": {"over_valence": 0.48, "under_conduction": 3.96}, "at the fixed atoms of charge 0": {"vertical_level_eV": 2.22, "relaxation_energy_eV": 1.07}, "eV in a cell of twice the area": 1.08}}], "U = E(q+1) + E(q−1) − 2E(q), in eV, by q": {"0": {"HSE06": 0.58, "HISS": 0.76, "TASK": 0.8, "r²SCAN": 0.8}}, "charge_states": [{"charge": "+1", "formation_energy_eV": {"HSE06": 1.06, "HISS": 0.75, "r²SCAN": 1.55}, "in_HSE06": {"net_spin_moment_mu_B": 0, "atoms": [{"atom": "Al293", "bonds_angstrom": {"N262": 1.764, "N253": 1.818, "N243": 1.859, "N238": 1.881}, "bond_angles_degrees": [52.0, 108.0, 112.0, 120.3, 126.1, 129.3], "iao_charge": 1.17}, {"atom": "Si215", "bonds_angstrom": {"N272": 1.695, "N289": 1.698, "N155": 1.825, "N238": 1.912}, "bond_angles_degrees": [99.3, 104.9, 111.6, 112.2, 112.6, 116.4], "iao_charge": 1.46, "iao_charge_in_the_clean_stack": 1.48}, {"atom": "N278", "bonds_angstrom": {"Si231": 1.648, "Si201": 1.662}, "bond_angles_degrees": [126.3], "iao_charge": -1.18, "iao_charge_in_the_clean_stack": -1.15}], "new_bonds_angstrom": {"Si215–N238": 1.91, "N238–Al293": 1.88, "N243–N253": 1.61, "N243–Al293": 1.86, "N253–Al293": 1.82, "N262–Al293": 1.76}, "broken_bonds_angstrom": {"Si215–N278": 2.87}, "largest_move_of_a_host_atom_angstrom": {"within 5 Å": 0.76, "beyond": 0.32}, "included_correction_for_periodic_images_eV": 0.12, "near_atoms_angstrom": {"Al293": [-0.06, 0.17, 0.08], "N243": [0.33, -1.45, -0.73], "N253": [1.48, -0.32, -0.74], "N262": [0.19, 0.58, 1.78], "N238": [-1.47, 1.24, -0.56], "Si202": [-1.29, 1.17, 2.36], "Si200": [-2.92, 0.26, 0.03], "Si211": [3.0, -0.88, 0.09], "N284": [-2.61, 0.21, 1.72], "Ga149": [1.78, 0.34, -2.57], "Ga147": [-1.36, 1.18, -2.57], "Si225": [1.52, 0.14, 2.75], "N133": [-0.02, -0.06, -3.16], "Si208": [1.01, -3.0, -0.18], "H170": [0.84, -2.31, 2.07], "Ga146": [-0.38, -1.85, -2.61], "Si215": [-1.43, 3.03, 0.11], "N275": [2.76, -0.72, 1.81], "N289": [-1.75, 2.71, 1.75], "N155": [0.16, 3.86, -0.25], "N272": [-2.61, 4.0, -0.61], "Si231": [-0.06, 5.65, 0.56], "N278": [-1.55, 5.65, 1.26], "Si201": [-2.98, 5.27, 0.52]}}, "change of HSE06's formation energy in a cell of twice the area, eV": 0.1}, {"charge": "0", "formation_energy_eV": {"HSE06": 1.62, "HISS": 1.62, "r²SCAN": 1.37}, "in_HSE06": {"net_spin_moment_mu_B": 1, "atoms": [{"atom": "Al293", "bonds_angstrom": {"N262": 1.828, "N238": 1.834, "N243": 1.849, "N253": 1.85}, "bond_angles_degrees": [93.5, 101.5, 105.2, 106.9, 125.3, 126.4], "iao_charge": 1.11}, {"atom": "N253", "bonds_angstrom": {"Si211": 1.738, "Al293": 1.85, "Ga149": 1.904}, "bond_angles_degrees": [111.8, 116.2, 120.1], "iao_charge": -0.81, "iao_charge_in_the_clean_stack": -1.07}, {"atom": "N243", "bonds_angstrom": {"Si208": 1.672, "Al293": 1.849, "Ga146": 1.905}, "bond_angles_degrees": [109.2, 115.1, 121.6], "iao_charge": -0.97, "iao_charge_in_the_clean_stack": -1.07}], "new_bonds_angstrom": {"N238–Al293": 1.83, "N243–Al293": 1.85, "N253–Al293": 1.85, "N262–Al293": 1.83}, "largest_move_of_a_host_atom_angstrom": {"within 5 Å": 0.18, "beyond": 0.06}, "hirshfeld_spins": {"N253": 0.54, "N243": 0.27}, "hyperfine_couplings_MHz": [{"atom": "N253", "isotope": "N-14", "isotropic": 20.4, "principal_values": [-10.1, -9.6, 80.8]}, {"atom": "Ga149", "isotope": "Ga-69", "isotropic": -66.4, "principal_values": [-69.4, -66.7, -63.0]}, {"atom": "N243", "isotope": "N-14", "isotropic": 9.4, "principal_values": [-6.5, -6.1, 40.8]}, {"atom": "Al293", "isotope": "Al-27", "isotropic": -37.8, "principal_values": [-39.5, -38.7, -35.0]}], "localised_orbitals": [{"eV": 1.89, "spin": "down", "filling": 0.0, "share_on_the_near_atoms": 0.86, "largest_shares": {"N253": 0.51, "N243": 0.25}}], "included_correction_for_periodic_images_eV": 0.0, "near_atoms_angstrom": {"Al293": [0.0, 0.0, 0.0], "N262": [0.18, 0.5, 1.75], "N238": [-1.46, 0.93, -0.62], "N243": [-0.16, -1.73, -0.64], "N253": [1.73, 0.19, -0.62], "Si202": [-1.28, 1.15, 2.28], "Si200": [-2.86, 0.19, -0.01], "Ga147": [-1.36, 1.12, -2.49], "Si208": [0.88, -2.94, -0.14], "Si211": [3.02, -0.73, 0.09], "Ga149": [1.79, 0.39, -2.51], "Si225": [1.5, 0.14, 2.73], "N133": [0.01, -0.09, -3.14], "N284": [-2.62, 0.2, 1.71], "Ga146": [-0.44, -1.87, -2.52], "H170": [0.75, -2.34, 2.12], "N275": [2.78, -0.69, 1.83]}}, "change of HSE06's formation energy in a cell of twice the area, eV": 0.0}, {"charge": "−1", "formation_energy_eV": {"HSE06": 2.77, "HISS": 3.24, "r²SCAN": 1.98}, "in_HSE06": {"net_spin_moment_mu_B": 0, "atoms": [{"atom": "Al293", "bonds_angstrom": {"N253": 1.813, "N262": 1.843, "N243": 1.86, "N238": 2.032}, "bond_angles_degrees": [97.1, 101.5, 107.9, 109.0, 119.3, 122.6], "iao_charge": 1.09}, {"atom": "Si215", "bonds_angstrom": {"N289": 1.705, "N272": 1.71, "N155": 1.829, "N238": 1.879}, "bond_angles_degrees": [99.9, 103.3, 110.9, 113.6, 113.8, 115.8], "iao_charge": 1.46, "iao_charge_in_the_clean_stack": 1.48}, {"atom": "N278", "bonds_angstrom": {"Si201": 1.657, "Si231": 1.658}, "bond_angles_degrees": [124.8], "iao_charge": -1.18, "iao_charge_in_the_clean_stack": -1.15}], "new_bonds_angstrom": {"Si215–N238": 1.88, "N238–Al293": 2.03, "N243–Al293": 1.86, "N253–Al293": 1.81, "N262–Al293": 1.84}, "broken_bonds_angstrom": {"Si215–N278": 2.92}, "largest_move_of_a_host_atom_angstrom": {"within 5 Å": 0.84, "beyond": 0.3}, "included_correction_for_periodic_images_eV": 0.11, "near_atoms_angstrom": {"Al293": [0.11, -0.02, -0.02], "N262": [0.17, 0.45, 1.76], "N243": [-0.3, -1.75, -0.59], "N253": [1.79, 0.39, -0.56], "N238": [-1.43, 1.19, -0.55], "Si202": [-1.26, 1.1, 2.32], "Si200": [-2.88, 0.24, 0.02], "Si211": [2.96, -0.65, 0.06], "Si208": [0.78, -2.94, -0.13], "Ga149": [1.8, 0.42, -2.42], "N133": [0.01, -0.08, -3.09], "Ga147": [-1.35, 1.16, -2.53], "Si225": [1.51, 0.12, 2.73], "Ga146": [-0.47, -1.88, -2.46], "N284": [-2.62, 0.18, 1.72], "H170": [0.77, -2.34, 2.13], "Si215": [-1.39, 2.96, 0.1], "N275": [2.79, -0.69, 1.83], "N289": [-1.73, 2.67, 1.74], "N155": [0.18, 3.84, -0.25], "N272": [-2.57, 3.97, -0.61], "Si231": [-0.03, 5.63, 0.56], "N278": [-1.53, 5.62, 1.29], "Si201": [-2.95, 5.25, 0.52]}}, "change of HSE06's formation energy in a cell of twice the area, eV": -0.07}], "to_add_to_HSE06's_formation_energies_eV": {"with Si from amorphous Si₃N₄ that is in equilibrium with the element N": -2.1}, "agreement_of_the_functionals": {"formation_energies_of_one_sign": "3 of 3"}, "run_times": ["r²SCAN relaxation in our DFT code (292 atoms): 58 s on 16 vCPUs (AMD EPYC).", "search of the defect's forms with the learned potential PET-MAD, 2 runs (292 atoms): 472 to 873 s each on 16 vCPUs (AMD EPYC).", "r²SCAN single point with a search for lower states in our DFT code (292 atoms): 137 s on 16 vCPUs (AMD EPYC).", "r²SCAN rough single points on the proposed forms in our DFT code, 3 runs (292 atoms): 28 to 332 s each on 16 vCPUs (AMD EPYC, Intel Xeon).", "r²SCAN relaxation in our DFT code, 10 runs (292 atoms): 11 to 41 s each on one H100.", "relaxations with a learned potential, and not DFT, 6 runs (292 atoms): 5 to 14 s each on one shared H100.", "r²SCAN single point with a search for lower states in our DFT code, 3 runs (292 atoms): 13 to 15 s each on one H100.", "HSE06 relaxation in our DFT code (292 atoms): 342 s on 16 vCPUs (AMD EPYC).", "HSE06 single point with a search for lower states in our DFT code (292 atoms): 37 s on one H200.", "HSE06 relaxation in our DFT code, 6 runs (292 to 584 atoms): 19 to 83 s each on one H100.", "HSE06 single point with a search for lower states in our DFT code, 4 runs (292 atoms): 36 to 52 s each on one H100.", "HISS single point with a search for lower states in our DFT code, 3 runs (292 atoms): 50 to 59 s each on one H100.", "HISS single point with a search for lower states in our DFT code (292 atoms): 59 s on one H200.", "TASK single point with a search for lower states in our DFT code, 3 runs (292 atoms): 13 to 20 s each on one H100.", "TASK single point with a search for lower states in our DFT code (292 atoms): 134 s on 16 vCPUs (AMD EPYC).", "HSE06 relaxation in our DFT code (584 atoms): 32 s on one H200."]}